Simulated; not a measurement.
{"fragment": "cyclo[CCHCHCHCHCH]", "formula": "C6H5", "face": "C49-TiSi₂(021)", "about": "Part of a network of reactions for the thermal atomic layer deposition of TiSi2 on itself. The slab was cut from the crystal at rev-vdW-DF2's lattice (a = 3.537, b = 13.585, c = 3.572 Å), and is 8.6 Å thick, with its lowest 56% of atoms held and Si outermost. In rev-vdW-DF2 it had the lowest surface energy, by only 0.1%, of 34 endings of 9 low-index faces that aren't polar, each in its smallest cell, at chemical potentials midway between those of the film's equilibria with its two neighbouring solids. In rev-vdW-DF2's tests of this slab with Cl, CO and an adatom, a finer k-mesh than the energies' moved an energy of adsorption by up to 0.010 eV (0.7%), a wider cell (where the site was the same) by 0.01 eV (0.8%), and more held layers by 0.04 eV (3.3%), where the percentages are of those energies' mean size. By rev-vdW-DF2's static energies this ending would take up more Si even at the film's Si-poor limit, so a lone fragment here binds to a face that would probably be partly covered. The solid TiSi2 of a cycle's reactions is the usual form, against which this one's static energy is -0.015 eV an atom in rev-vdW-DF2. The film is taken to be this form of the crystal, though it may grow in another, or be amorphous.", "method": "Plane-wave PAW DFT. rev-vdW-DF2 made the structures and vibrations, from starts that learned potentials proposed, and r²SCAN+rVV10, optB88-vdW and RPBE are single points on those structures. optB88-vdW is close kin to rev-vdW-DF2, so their agreement shows little, and RPBE has no dispersion, so it binds large fragments too weakly. A star marks what is adsorbed. Each fragment is alone in its cell on a clean face, where a film that grows is crowded and rough. Energies are electronic, with no zero-point energy unless they say so. The slab is Ti30Si60, with its lowest 50 atoms held, in a cell of 1.36 nm² by 27.5 Å, with a dipole correction. Its k-mesh is 2×2 shifted for structures and 3×3 for energies, which are extrapolated from a Gaussian smearing of 0.2 eV. Each energy had a search for lower electronic states. rev-vdW-DF2's also tested for a magnet, and the other methods have spin only where it found one. Free molecules and solids were relaxed in rev-vdW-DF2 too, in cells and meshes of their own, and each method has one cutoff for them and the slab. Atoms count as bonded within 1.22 times the sum of their covalent radii plus 0.1 Å, and hollows of different stacking aren't told apart. Wavenumbers are with the slab held still, so by the reduced mass the stretch of a bond to one of its atoms is too low, by up to about half where that atom is much the lighter.", "search": "The learned potential PET-MAD relaxed 112 starts, which were made by docking it at random sites. It then tried 96 changes to the lowest. Another learned potential relaxed 144 more starts. DFT relaxed 3 of the proposed structures.", "known_errors": ["Against 9 binding energies of H, O and small molecules on Ru, Rh and Ir, derived from measurements, the mean absolute error was 0.33 eV (29% of the mean size) in rev-vdW-DF2, 0.49 (43%) in r²SCAN+rVV10, 0.33 (29%) in optB88-vdW and 0.29 (25%) in RPBE. In rev-vdW-DF2, all of them were too strong. RPBE's error is mostly that of NH₃ and two alkanes, which it binds too weakly or not at all. In rev-vdW-DF2, 7 differences between them of over 0.2 eV (0.61 on average) were 25% off, and 100% had the right sign. So rev-vdW-DF2 missed our pass mark (0.2 eV and 25%, with differences under 50% off and 85% right in sign). Trends between faces are barely tested. No measured case had a halogen, a precursor or a large ligand, or was on Mo or a compound.", "A random 75 early fragments were searched again, about three times as hard and from another seed. In rev-vdW-DF2 that found a state over 0.1 eV lower (3% of a mean formation energy) in 6 of them, by at most 0.8 eV. The larger ones among them had had about 50 to 65 starts on PET-MAD, where later ones have 112."], "formation_energy_eV": {"reaction": "6 CH4(g) → cyclo[CCHCHCHCHCH]* + 9.5 H2(g)", "rev-vdW-DF2": 5.92, "r²SCAN+rVV10": 6.77, "optB88-vdW": 5.8, "RPBE": 7.44, "range": "1.64 eV, 25% of their mean size (0.97 eV without RPBE)", "signs": "agree"}, "in_rev-vdW-DF2": {"bonded": "C to 1 Si", "bonds_to_the_slab_Å": {"C1–Si(s)": [1.92]}, "own_bonds_Å": {"C1–C2": 1.42, "C2–C4": 1.39, "C4–C6": 1.4, "C6–C8": 1.39, "C1–C10": 1.42, "C8–C10": 1.39}, "bader_charge_e": -0.71, "bader_charges_e": {"C1": -0.76, "C2": -0.04, "C4": -0.01, "C6": -0.01, "C8": -0.01, "C10": -0.04}, "work_function_eV": {"clean": 4.95, "with_it": 4.41}, "largest_move_of_a_slab_atom_Å": 0.16, "poses_and_their_eV_above_it_on_the_structures_mesh": [["C to 1 Si", 0.0], ["C to 1 Si and 2 Ti; C to 1 Ti (×2); C to 1 Si (×2)", 0.43]], "structure_Å": "C1 0.00 0.00 1.23; C2 -0.68 1.05 1.89; H3 -1.58 1.48 1.44; C4 -0.24 1.55 3.11; H5 -0.80 2.37 3.59; C6 0.89 1.02 3.72; H7 1.23 1.41 4.69; C8 1.59 -0.01 3.10; H9 2.48 -0.44 3.56; C10 1.15 -0.51 1.87; H11 1.71 -1.33 1.42; Si(s) -0.72 -0.83 -0.34"}, "run_times": ["a search for a fragment's poses with the learned potential PET-MAD (101 atoms): 1,535 s on 16 vCPUs (Intel Xeon).", "relaxations with a learned potential, and not DFT (101 atoms): 30 s on one shared H100.", "rev-vdW-DF2 relaxation of a slab, 4 runs (90 to 101 atoms): 52 to 282 s each on 16 vCPUs (AMD EPYC, Intel Xeon).", "rev-vdW-DF2 single point on a slab, with a search for lower electronic states, 3 runs (90 to 101 atoms): 22 to 380 s each on 16 vCPUs (AMD EPYC).", "r²SCAN+rVV10 single point on a slab, with a search for lower electronic states, 2 runs (90 to 101 atoms): 124 to 590 s each on 16 vCPUs (AMD EPYC, Intel Xeon).", "optB88-vdW single point on a slab, with a search for lower electronic states, 2 runs (90 to 101 atoms): 68 to 131 s each on 16 vCPUs (Intel Xeon).", "RPBE single point on a slab, with a search for lower electronic states, 2 runs (90 to 101 atoms): 38 to 94 s each on 16 vCPUs (AMD EPYC, Intel Xeon).", "rev-vdW-DF2 force constants of an adsorbate by finite differences in the DFT code, 2 runs (101 atoms): 697 to 853 s each on 16 vCPUs (AMD EPYC, Intel Xeon)."]}